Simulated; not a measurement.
{"formula": "Y3MnFe8", "space_group": "R3m", "property": "band gap", "method": {"name": "HSE06, without phonons or spin–orbit coupling", "program": "dft", "known_error": "In our tests HSE06 closed several narrow gaps, of up to 0.3 eV, and an optical one of 0.75 eV. A zero can also be false where the real crystal has a lower symmetry."}, "notes": ["The remaining notes are on the crystal's structure and ground state.", "r²SCAN puts the magnetic metals Cr, Fe and Co too low in energy beside many of their compounds, so one that has been made can seem unstable, most of all where that element is among its competing phases.", "r²SCAN can give a metal moments that are too large, or that the real one lacks, and can choose the wrong order."], "structure": {"cell": {"a": 5.13, "c": 24.906}, "sites": [["Y", "3a", 0, 0, 0], ["Y", "3a", 0, 0, 0.1285], ["Y", "3a", 0, 0, 0.5099], ["Mn", "3a", 0, 0, 0.6328], ["Fe", "3a", 0, 0, 0.3171], ["Fe", "3a", 0, 0, 0.8175], ["Fe", "9b", 0.1671, 0.8329, 0.9019], ["Fe", "9b", 0.169, 0.831, 0.3976]], "relaxed_in": "r²SCAN", "starting_structure": "a calculated one from the Alexandria database"}, "values": {"band_gap_eV": 0.0}, "ground_state": {"method": "r²SCAN", "program": "dft", "energy_above_hull_meV_per_atom": 91, "band_gap_eV": 0.0, "magnetic_order": "ferrimagnetic"}, "notes_on_the_results": {"notes": ["Neither spin has a gap at the Fermi level in HSE06."]}, "run_times": {"this_property": ["HSE06 single point with band energies (12 atoms, 108 k-points, bands at 8 k-points, spin-polarised): 3.2 min on 16 vCPUs (AMD EPYC).", "HSE06 single point (12 atoms, 108 k-points, spin-polarised): 1.9 min on 16 vCPUs (AMD EPYC).", "Together these used 82 vCPU-minutes."]}}